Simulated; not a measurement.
{"guest": "F", "face": "ScSi(010)", "about": "F on the face and between the atoms under it. That bears on whether it gathers at the face of a growing film of ScSi, or is buried in it. The face was cut from the crystal with a = 3.98, b = 9.87, c = 3.66 Å, with Sc outermost.", "coverage": "3 F atoms in the cell, or 5.2 on each nm². One goes under the face while the others stay on their sites.", "method": "Plane-wave PAW DFT in VASP 6.6.1, with its usual datasets at 450 eV. rev-vdW-DF2 made the structures, from the proposals of the learned potential PET-MAD. RPBE, BEEF-vdW and r²SCAN+rVV10 are single points on those, with all lengths scaled to each one's own lattice. The face is an ideal one, in a small cell with no other defect, and energies are electronic unless they say otherwise. The slab is Sc24Si24, 12.5 Å thick with its lowest 16 atoms held, in a cell of 0.58 nm² by 26.1 Å. Its k-mesh is 3×3 for structures and 4×4 shifted for energies, which are extrapolated from a Gaussian smearing of 0.2 eV, and have a dipole correction. The slab's runs have no spin, and each state was tested for a magnet from one start in rev-vdW-DF2. Against rev-vdW-DF2's, lengths are +1.2% in RPBE, +0.1% in BEEF-vdW, +0.2% in r²SCAN+rVV10. A depth is measured from the surface that a ball of radius 4 Å traces as it rolls over the film's nuclei. An atom is on the face where that is negative, shallow down to 2.15 Å, and deep from there to 4.3 Å.", "search": "PET-MAD relaxed 64 layers on the lone atom's sites, and DFT 3 of them. The layer is the lowest whose atoms all stay apart and on the face. The atom that goes under is PET-MAD's most weakly bound, among those whose removal moves no other by over 0.9 Å, if there are any. PET-MAD relaxed 480 starts of that atom, on the face and under it, and found 22 minima that leave the other atoms on their sites. DFT relaxed the lowest few of each zone. A zone's state is the lowest that ended there. Any structure in which whole planes of the film had slid was set aside, even if lower, since these values are for the unfaulted film. PET-MAD then tried 96 bands between near minima, and 48 pushes of the atom. A top is the highest saddle that DFT converged on the lowest route that was found between two states, and was followed down on both sides. A route may begin at any site on the face whose depth is less than −0.8 Å, since moves along the face are taken to be easier. A lower state or route may exist, and a hop this near the face needn't have the bulk's barrier.", "known_errors": ["Our check against measurements, mostly quoted ones, had only lone atoms in pure metals, with no halogen and only two on a lattice site. It added the interstitials' zero-point energies. For the deepest H's energy against the enthalpy of solution in the bulk, in 14 cases (H), rev-vdW-DF2 was off by a mean 0.11 eV (24% of their mean size), and by 21% in the changes between them, which met our mark. The first figure is 42% in RPBE, 52% in BEEF-vdW and 23% in r²SCAN+rVV10. For the face's state against the deepest, beside the enthalpy of segregation, in 15 cases (C, S, Si and H), rev-vdW-DF2 was off by a mean 0.29 eV (23% of their mean size), and by 56% in the changes between them, which missed our mark. The first figure is 25% in RPBE, 25% in BEEF-vdW and 30% in r²SCAN+rVV10. Those on a lattice site were off by 0.70 eV (50%) and 0.75 eV (79%), against measurements that we had marked beforehand as weak.", "For the barriers against measured ones, most of which are of diffusion in the bulk and were set beside the inner hop's, in 15 cases (C, H, N and O), rev-vdW-DF2 was off by a mean 0.24 eV (18% of their mean size), and by 34% in the changes between them, which missed our mark. The first figure is 17% in RPBE, 19% in BEEF-vdW and 19% in r²SCAN+rVV10.", "In random samples, the differences between a case's states and tops moved by a mean 0.01 eV (1% of their mean size) and at most 0.10 eV, in 174 cases, with two more k-points each way in rev-vdW-DF2. Lone atoms' formation energies then moved by a mean 0.01 eV (1% of their mean size) and at most 0.14 eV, in 171 cases. The Bader charges' grid wasn't tested.", "Our DFT code, a second code with its own datasets, differed on the energies between states and tops by a mean 0.02 eV (1% of their mean size) and at most 0.14 eV, in 122 cases, and in r²SCAN+rVV10 by a mean 0.02 eV (1% of their mean size) and at most 0.15 eV, in 122 cases. It didn't repeat the formation energies.", "On lattice sites, a larger slab moved those differences in rev-vdW-DF2 by a mean 0.11 eV (13% of their mean size) and at most 0.53 eV, in 18 cases, and the formation energies by a mean 0.09 eV (5% of their mean size) and at most 0.59 eV, in 20 cases.", "Between the atoms, a larger slab moved those differences in rev-vdW-DF2 by a mean 0.08 eV (4% of their mean size) and at most 0.37 eV, in 9 cases, and the formation energies by a mean 0.05 eV (4% of their mean size) and at most 0.20 eV, in 9 cases.", "With three times the starts, on the same potential, 1 of 119 states and 1 of 15 tops were new or over 0.05 eV lower."], "states": {"on the face": {"mean_formation_energy_eV": {"from": "HF less ½ H2, in the gas", "rev-vdW-DF2": -2.16, "RPBE": -1.97, "BEEF-vdW": -2.17, "r²SCAN+rVV10": -2.26, "range": "0.29 eV, 14% of their mean size", "signs": "agree"}, "in_rev-vdW-DF2": {"depth_Å": -1.86, "height_over_the_clean_face's_outermost_atoms_Å": 2.18, "nearest_neighbours_Å": {"Sc": [1.86]}, "nearest_other_guest_Å": 3.91, "bader_charge_e": -0.69, "largest_move_of_a_film_atom_Å": 0.35, "strain_energy_of_the_film_without_its_guests_on_the_structures_mesh_eV": 1.19, "wavenumbers_cm-1": "44 69 535", "it_and_its_neighbours_Å": "F 0.00 0.00 2.18; Sc 0.01 -0.12 0.32; F -3.97 -1.96 1.63; F 0.01 -3.91 2.18"}}, "shallow": {"energy_over_that_on_the_face_eV": {"rev-vdW-DF2": 2.71, "RPBE": 3.08, "BEEF-vdW": 2.97, "r²SCAN+rVV10": 2.83, "range": "0.37 eV, 13% of their mean size", "signs": "agree"}, "in_rev-vdW-DF2": {"depth_Å": 1.62, "height_over_the_clean_face's_outermost_atoms_Å": -1.64, "nearest_neighbours_Å": {"Si": [2.05], "Sc": [2.12, 2.14, 2.16]}, "nearest_other_guest_Å": 3.9, "bader_charge_e": -0.93, "largest_move_of_a_film_atom_Å": 0.53, "strain_energy_of_the_film_without_its_guests_on_the_structures_mesh_eV": 2.01, "wavenumbers_cm-1": "195 320 384", "it_and_its_neighbours_Å": "F 0.00 0.00 -1.64; Si -1.99 0.00 -2.11; Sc 0.32 -0.32 0.43; Sc 0.41 1.85 -2.63; Sc 0.39 -1.89 -2.60; F 0.33 -1.91 1.74; F 0.32 3.49 2.22"}}, "deep": {"energy_over_that_on_the_face_eV": {"rev-vdW-DF2": 1.2, "RPBE": 1.56, "BEEF-vdW": 1.4, "r²SCAN+rVV10": 1.11, "range": "0.45 eV, 34% of their mean size", "signs": "agree"}, "in_rev-vdW-DF2": {"depth_Å": 3.08, "height_over_the_clean_face's_outermost_atoms_Å": -3.55, "nearest_neighbours_Å": {"Sc": [2.19, 2.19, 2.22, 2.22], "Si": [2.61, 2.62]}, "nearest_other_guest_Å": 5.62, "bader_charge_e": -0.88, "largest_move_of_a_film_atom_Å": 0.4, "strain_energy_of_the_film_without_its_guests_on_the_structures_mesh_eV": 1.35, "wavenumbers_cm-1": "313 315 335"}}}, "barriers": {"rates": "By transition-state theory for one atom, at kT/h over the highest in free energy of the top and the two states, with no tunnelling or count of equivalent paths. Only that atom vibrates, harmonically and as in rev-vdW-DF2, with modes under 50 cm⁻¹ raised to that. At a top it has the two modes across its own motion.", "°C": [200, 300, 400], "from the face to the shallow state": {"route": "PET-MAD's route has 2 saddles, of which DFT tried the highest 2. DFT tried the tops of 3 routes.", "inward": {"barrier_eV": {"rev-vdW-DF2": 2.92, "RPBE": 3.21, "BEEF-vdW": 3.1, "r²SCAN+rVV10": 3.1, "range": "0.29 eV, 9% of their mean size"}, "rev-vdW-DF2_zero_point_change_to_the_top_eV": 0.0, "rev-vdW-DF2_prefactor_at_300_°C_per_s": "5.6e+11", "log10_rate_constant_per_s": {"rev-vdW-DF2": [-19.4, -13.9, -10.1], "RPBE": [-22.4, -16.5, -12.3], "BEEF-vdW": [-21.2, -15.5, -11.4], "r²SCAN+rVV10": [-21.3, -15.5, -11.5], "range": [3.0, 2.6, 2.2]}}, "outward": {"barrier_eV": {"rev-vdW-DF2": 0.21, "RPBE": 0.13, "BEEF-vdW": 0.13, "r²SCAN+rVV10": 0.27, "range": "0.14 eV, 76% of their mean size"}, "rev-vdW-DF2_zero_point_change_to_the_top_eV": -0.02, "rev-vdW-DF2_prefactor_at_300_°C_per_s": "5.3e+12", "log10_rate_constant_per_s": {"rev-vdW-DF2": [10.6, 11.0, 11.3], "RPBE": [11.5, 11.7, 11.9], "BEEF-vdW": [11.5, 11.7, 11.9], "r²SCAN+rVV10": [10.0, 10.5, 10.8], "range": [1.5, 1.2, 1.1]}}, "top_in_rev-vdW-DF2": {"height_over_the_clean_face's_outermost_atoms_Å": -0.7, "nearest_neighbours_Å": {"Sc": [1.93]}, "nearest_other_guest_Å": 3.82, "bader_charge_e": -0.85, "largest_move_of_a_film_atom_Å": 1.23, "strain_energy_of_the_film_without_its_guests_on_the_structures_mesh_eV": 2.64, "wavenumbers_cm-1": "257 389", "it_and_its_neighbours_Å": "F 0.00 0.00 -0.70; Sc 0.00 -1.00 0.95; F 0.00 -2.76 1.94; F 0.00 3.31 2.16"}, "minima_on_its_two_sides_in_rev-vdW-DF2": {"outer": {"is": "with a further guest on another site", "depth_Å": -1.88, "eV_against_the_top_on_the_structures_mesh": -2.93}, "inner": {"is": "shallow", "depth_Å": 1.59, "eV_against_the_top_on_the_structures_mesh": -0.22}}}, "from the shallow state to the deep state": {"route": "PET-MAD's route has 12 saddles, of which DFT tried the highest 4. DFT tried the tops of 3 routes.", "inward": {"top_over_this_state_eV": {"rev-vdW-DF2": 0.21, "RPBE": 0.13, "BEEF-vdW": 0.13, "r²SCAN+rVV10": 0.27, "range": "0.14 eV, 76% of their mean size"}}, "outward": {"top_over_this_state_eV": {"rev-vdW-DF2": 1.72, "RPBE": 1.65, "BEEF-vdW": 1.7, "r²SCAN+rVV10": 1.99, "range": "0.34 eV, 19% of their mean size"}}}}, "doubts": ["Some of these results are doubtful; see the notes after them."], "notes_on_the_results": {"doubts": ["The top before the shallow state may be too high, as another route couldn't be settled in DFT. Its proposed saddle didn't converge."]}, "run_times": ["rev-vdW-DF2 single points on a crystal at several volumes in VASP (4 atoms): 665 s on 16 vCPUs (AMD EPYC).", "RPBE single points on a crystal at several volumes in VASP (4 atoms): 237 s on 16 vCPUs (AMD EPYC).", "BEEF-vdW single points on a crystal at several volumes in VASP (4 atoms): 801 s on 16 vCPUs (Intel Xeon).", "r²SCAN+rVV10 single points on a crystal at several volumes in VASP (4 atoms): 716 s on 16 vCPUs (Intel Xeon).", "a search with the learned potential PET-MAD, 9 runs (48 to 51 atoms): 8 to 5,745 s each on 16 vCPUs (AMD EPYC, Intel Xeon).", "rev-vdW-DF2 relaxation of a slab in VASP, with the learned potential PET-MAD choosing the steps, 19 runs (48 to 51 atoms): 370 to 2,714 s each on 16 vCPUs (AMD EPYC, Intel Xeon).", "rev-vdW-DF2 single point on a slab in VASP, with Bader's charges by critic2, 12 runs (48 to 51 atoms): 389 to 604 s each on 16 vCPUs (AMD EPYC, Intel Xeon).", "RPBE, BEEF-vdW and r²SCAN+rVV10 single points on a slab in VASP, 6 runs (48 to 51 atoms): 854 to 2,114 s each on 16 vCPUs (AMD EPYC, Intel Xeon).", "rev-vdW-DF2 test for spin in VASP (48 atoms): 1,075 s on 16 vCPUs (Intel Xeon).", "rev-vdW-DF2 test for spin, force constants of a guest, and single point without it in VASP, 6 runs (51 atoms): 1,732 to 2,204 s each on 16 vCPUs (AMD EPYC, Intel Xeon).", "rev-vdW-DF2 search for a saddle in VASP, with the learned potential PET-MAD choosing the steps, 12 runs (51 atoms): 1,080 to 1,725 s each on 16 vCPUs (AMD EPYC, Intel Xeon).", "rev-vdW-DF2 band between two minima in VASP, with the learned potential PET-MAD choosing the steps, 3 runs (51 atoms): 1,396 to 3,492 s each on 32 vCPUs (AMD EPYC, Intel Xeon).", "rev-vdW-DF2 relaxations from a saddle's two sides in VASP, with the learned potential PET-MAD choosing the steps, 3 runs (51 atoms): 1,623 to 3,915 s each on 16 vCPUs (AMD EPYC).", "rev-vdW-DF2 relaxation of a molecule, and its single points in four functionals, in VASP, 2 runs (2 atoms): 132 to 278 s each on 16 vCPUs (AMD EPYC, Intel Xeon)."]}